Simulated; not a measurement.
{"formula": "Ag4TeO5", "space_group": "I4/m", "property": "refractive index and optical absorption", "method": {"name": "r²SCAN by independent particles, moved to HSE06's gap, without excitons, local fields, phonons or spin–orbit coupling", "program": "dft", "known_error": "In our tests on 54 crystals with direct gaps over 1.2 eV, it missed the refractive index measured below the gap by 3% on average, while Abbe numbers were about a quarter too high, and absorption near the edge was often only half the measured."}, "notes": ["The onsets share the error of HSE06's gap. In our tests on 80 compounds of Cu or Ag, HSE06 missed the measured gap by 0.35 eV on average, and was usually too narrow.", "The remaining notes are on the crystal's structure and ground state.", "The ground state's two gaps alone don't show whether spin–orbit coupling has inverted the bands.", "r²SCAN puts Cu's and Ag's filled d levels too high, so such a compound's gap is typically 0.8 to 1.5 eV too narrow, and can close."], "caution": "Some of these results are doubtful; see the notes after them.", "structure": {"cell": {"a": 8.395, "c": 3.901}, "sites": [["Ag", "8h", 0.142, 0.3822, 0], ["Te", "2a", 0, 0, 0], ["O", "2b", 0, 0, 0.5], ["O", "8h", 0.0848, 0.7866, 0]], "relaxed_in": "r²SCAN", "starting_structure": "a calculated one from the Alexandria database"}, "values": {"refractive_index_at_long_wavelengths": 2.67, "electronic_permittivity": 7.13, "refractive_index_at_589_nm": 2.66, "refractive_index_at_589_nm_by_polarisation": {"across c": 2.86, "along c": 2.25}, "birefringence_at_long_wavelengths": 0.009, "birefringence_at_589_nm": 0.612, "abbe_number": null, "onset_of_direct_absorption_at_1_per_μm_eV": 1.01, "onset_above_band_gap_eV": 0.14, "onset_of_direct_absorption_at_10_per_μm_eV": 1.68, "direct_absorption_at_589_nm_per_μm": 21, "efficiency_of_an_ideal_solar_cell_0.5_μm_thick_by_direct_absorption_percent": 25.3}, "ground_state": {"method": "r²SCAN", "program": "dft", "energy_above_hull_meV_per_atom": 18, "magnetic_order": "none"}, "notes_on_the_results": {"notes": ["Every transition is moved up by 0.73 eV, which makes the least direct gap 1.01 eV, as in HSE06. The band gap in HSE06 is 0.87 eV, and without phonons nothing is absorbed between the two.", "The transition across r²SCAN's least direct gap, at Γ, is weak: its Kane energy 2|p|²/m is 0.50 eV, as a mean over polarisations (0.00 across c and 1.5 along c). No transition at that point up to 3.0 eV higher has a mean Kane energy of 1 eV.", "Some polarisation reaches 1 per μm at 1.01 eV, and at 1.28 eV all of them do, a spread of 0.27 eV. By axis, it is first reached at 1.28 eV across c and 1.01 eV along c.", "Up to 8 eV, the mean ε₂, smoothed, has peaks of 4.9 at 2.1 eV, 3.7 at 4.2 eV and 3.5 at 6.3 eV.", "Light of 589 nm lies above the direct gap, so the index there is the real part of a complex one, which we haven't tested and which can change fast with the wavelength. The mean index doesn't rise from 656 nm to 486, where it is 2.85 and 2.35, so it has no Abbe number.", "Sunlight (AM1.5G) offers 52.1 mA/cm² above the band gap of 0.87 eV, of which a film 500 nm thick on a mirror, with no reflection at its front, absorbs 47.2 by direct transitions. With only the radiative loss of a perfect absorber with that gap, a film's efficiency would be 25.3%. That is as uncertain as the absorption near the edge.", "The shift exceeds the gap that it corrects, so the strength of the absorption near the edge is uncertain. If p, d or f levels of Te form a band edge, spin–orbit coupling mixes them, which can brighten a weak or forbidden transition, though not one that parity forbids, and can shrink the spread between polarisations.", "The remaining notes are on the crystal's structure and ground state.", "Another structure of this formula, one from the Materials Project in space group C2/c, lies 8 meV per atom below the crystal."]}, "run_times": {"this_property": ["HSE06 single point with band energies (10 atoms, 192 k-points, bands at 1 k-point): 38 s on 16 vCPUs (AMD EPYC).", "HSE06 single point (10 atoms, 192 k-points): 37 s on 16 vCPUs (AMD EPYC).", "r²SCAN single point with independent-particle optics, 2 runs (10 atoms, 320 k-points): 13 s (1 k-point for the optics, 13 empty bands) and 5.6 min (31 empty bands) on 4 vCPUs (AMD EPYC).", "Together these used 43 vCPU-minutes."]}}